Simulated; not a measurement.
{"formula": "BaGdAuSe2S", "space_group": "Cmcm", "property": "effective masses", "method": {"name": "r²SCAN+rVV10 without spin–orbit coupling or phonons, as the bare bands' conductivity masses, averaged over each edge's carriers at 300 K", "program": "The DFT code and BoltzTraP2 26.3.1", "known_error": "We have no test on magnets, whose masses depend strongly on the functional."}, "notes": ["A carrier's mass is the harmonic mean over directions.", "The distance to the next band is the least at one k-point, among the states within 0.1 eV of the edge.", "Spin–orbit coupling on its heavy atoms can change the masses markedly.", "The moments are held in their order, which a real crystal may have lost at 300 K. Another order, even of nearly the same energy, can halve or double a heavy mass.", "The remaining notes are on the crystal's structure and ground state.", "The gap in r²SCAN+rVV10 is typically 20 to 30% too narrow, by our tests.", "r²SCAN+rVV10 can choose the wrong magnetic order, or give one to a crystal that really has none."], "values": {"electron_mass_mₑ": 0.9, "electron_masses_by_direction_mₑ": {"along a": 0.6, "along c": 1.2, "along b": 1.2}, "electron_density_of_states_mass_mₑ": 0.92, "effective_density_of_conduction_states_at_300_K_per_cm3": 2.2e+19, "distance_to_the_next_conduction_band_of_its_spin_eV": 0.08, "hole_mass_mₑ": 0.58, "hole_masses_by_direction_mₑ": {"along a": 0.29, "along b": 1.0, "along c": 1.3}, "hole_density_of_states_mass_mₑ": 0.66, "effective_density_of_valence_states_at_300_K_per_cm3": 1.3e+19, "distance_to_the_next_valence_band_of_its_spin_eV": 0.13}, "structure": {"cell": {"a": 4.198, "b": 13.956, "c": 10.474}, "sites": [["Ba", "4c", 0, 0.2583, 0.25], ["Gd", "4a", 0, 0, 0], ["Au", "4c", 0, 0.5308, 0.25], ["Se", "8f", 0, 0.3584, 0.551], ["S", "4c", 0, 0.9261, 0.25]], "relaxed_in": "r²SCAN+rVV10", "starting_structure": "a calculated one from the Open Quantum Materials Database"}, "ground_state": {"method": "r²SCAN+rVV10", "program": "dft", "energy_above_hull_meV_per_atom": 13, "magnetic_order": "antiferromagnetic"}, "notes_on_the_results": {"notes": ["The magnetic cell is twice as large as the crystal's primitive cell. That folds the bands, so the next band can be the same one, brought from another wavevector."]}, "run_times": {"this_property": ["r²SCAN+rVV10 single point with band energies, 6 runs (24 atoms, 72 k-points, spin-polarised): from 69 s (bands at 32 k-points) to 4.3 min (bands at 320 k-points) on 16 vCPUs, summing to 16 min.", "BoltzTraP2, band interpolation and Boltzmann transport (24 atoms, 16 bands, 591 irreducible k-points): 11 s on 4 vCPUs (AMD EPYC).", "Together these used 4.4 vCPU-hours."]}}